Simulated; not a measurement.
{"formula": "LiCdSBr", "space_group": "P3m1", "property": "electric field gradients and quadrupole couplings", "method": {"name": "r²SCAN+rVV10", "program": "dft", "known_error": "In our tests on 74 crystals, 83 quadrupole couplings of various elements lay typically 10% from the measured ones, and within 25% four times in five, though small ones can be far off."}, "notes": ["The gradients are for atoms at rest. Vzz is the tensor's principal value of largest size. A coupling is the size of eQVzz/h, for the isotope's tabulated quadrupole moment Q (Stone, IAEA, INDC(NDS)-0833, 2021).", "The remaining notes are on the crystal's structure and ground state.", "The gap in r²SCAN+rVV10 is typically 20 to 30% too narrow, by our tests."], "values": {"sites": {"Li": {"Vzz_1e21_V_per_m2": -0.096, "asymmetry": 0.0, "isotope": "7Li", "quadrupole_coupling_size_MHz": 0.093, "highest_NQR_line_MHz": 0.047}, "Cd": {"Vzz_1e21_V_per_m2": 12.8, "asymmetry": 0.0}, "S": {"Vzz_1e21_V_per_m2": -6.64, "asymmetry": 0.0, "isotope": "33S", "quadrupole_coupling_size_MHz": 11.1, "highest_NQR_line_MHz": 5.57}, "Br": {"Vzz_1e21_V_per_m2": 7.97, "asymmetry": 0.0, "Vzz_axis": "along c (towards a neighbouring Cd)", "isotope": "79Br", "quadrupole_coupling_size_MHz": 59.5, "highest_NQR_line_MHz": 29.7}}}, "structure": {"cell": {"a": 4.164, "c": 6.669}, "sites": [["Li", "1a", 0, 0, 0], ["Cd", "1b", "1/3", "2/3", 0.4567], ["S", "1a", 0, 0, 0.3583], ["Br", "1b", "1/3", "2/3", 0.8738]], "relaxed_in": "r²SCAN+rVV10", "starting_structure": "a calculated one from the Alexandria database"}, "ground_state": {"method": "r²SCAN+rVV10", "program": "dft", "energy_above_hull_meV_per_atom": 54, "magnetic_order": "none"}, "notes_on_the_results": {"notes": ["By Löwdin's projections, Br's p orbital along the axis of Vzz holds 1.88 electrons, and the two across it 1.92 each on average. These counts move charge from anions to cations, so they compare only between sites with like neighbours, and to about 0.03 electron. In our tests an imbalance of under 0.2 electron followed the gradient poorly."]}, "run_times": {"this_property": ["r²SCAN+rVV10 single point with electric field gradients (4 atoms, 450 k-points): 15 s on 4 vCPUs (Intel Xeon).", "r²SCAN+rVV10 single point (4 atoms, 450 k-points): 6 s on 4 vCPUs (AMD EPYC).", "Together these used 84 vCPU-seconds."]}}